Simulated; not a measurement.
{"formula": "GeAs4Se8", "space_group": "F-43m", "property": "relaxed structure and formation energy", "method": {"name": "r²SCAN+rVV10", "program": "dft", "known_error": "On compounds with a large volume per atom in our tests, it missed measured formation enthalpies by 0.06 eV per atom and volumes by 1.7% on average. Its competing phases and elements may have used one too. Put on one zero, their energies agreed within 0.13 meV per atom in nine of ten, but about one magnetic run in fifty ended in another state."}, "notes": ["A learned potential took the relaxation's first steps, and DFT finished it. No distortion of lower symmetry was looked for, except any that an order of spins or orbitals brings, so the crystal may be unstable against one.", "The hull is built from a list of measured and predicted phases of these elements, in the same method. Most of those were relaxed by a learned potential and then loosely by DFT, which in a few left the potential's cell as it was.", "A label such as Se1 counts that element's sites, in the structure's order.", "The formation energy is relative to diamond Ge, grey As and trigonal Se.", "Our list of phases has no other structure of this formula, so none was compared."], "caution": "Some of these results are doubtful; see the notes after them.", "structure": {"cell": {"a": 10.975}, "sites": [["Ge", "4a", 0, 0, 0], ["As", "16e", 0.3858, 0.3858, 0.3858], ["Se", "16e", 0.1243, 0.1243, 0.1243], ["Se", "16e", 0.6191, 0.6191, 0.6191]], "relaxed_in": "r²SCAN+rVV10", "before_relaxation": {"source": "a calculated one from the Open Quantum Materials Database", "space_group": "F-43m", "cell": {"a": 11.136}, "sites": [["Ge", "4a", 0, 0, 0], ["As", "16e", 0.3857, 0.3857, 0.3857], ["Se", "16e", 0.1247, 0.1247, 0.1247], ["Se", "16e", 0.6181, 0.6181, 0.6181]]}}, "values": {"formation_energy_eV_per_atom": -0.128, "energy_above_hull_meV_per_atom": 47, "cohesive_energy_eV_per_atom": 3.04, "band_gap_eV": 0.55, "gap_is_direct": false, "least_direct_gap_eV": 1.14, "density_g_per_cm3": 5.05, "volume_Å3_per_atom": 25.42, "magnetic_order": "none", "dimensions_of_bonding": 3, "is_polar": false, "nearest_neighbours_Å": {"Ge–Se": 2.36, "As–Se": 2.56}, "neighbours": {"Ge": "4 Se at 2.36 Å [GeSe₄ tetrahedron]", "As": "6 Se (3 at 2.56 and 3 at 2.87 Å)", "Se1": "1 Ge at 2.36 Å and 3 As at 2.87 Å", "Se2": "3 As at 2.56 Å"}, "lowest_mixture_of_other_formulas": [{"formula": "As2Se3", "space_group": "P2_1/c", "share_of_atoms": 0.769, "formation_energy_eV_per_atom": -0.137, "structure_is_from": "the Materials Project"}, {"formula": "GeSe2", "space_group": "I-42d", "share_of_atoms": 0.231, "formation_energy_eV_per_atom": -0.301, "structure_is_from": "the Materials Project"}], "energy_above_that_mixture_meV_per_atom": 47}, "notes_on_the_results": {"notes": ["With a gap as narrow as this crystal's, r²SCAN+rVV10 can put the wrong valley lowest, as it does in Ge.", "Through its 4 Se, Ge shares corners with 12 As. Through its 6 Se, As shares edges with 6 As, and corners with 3 Ge.", "The relaxed crystal is itself among the listed phases, one from OQMD.", "No moments survive from a start with parallel spins.", "The band gap is indirect, from X to L. The least direct gap lies at L.", "At its size, the gap in r²SCAN+rVV10 is typically 20 to 40% too narrow, by our tests, and can be under half the real one."]}, "run_times": {"relaxation_and_ground_state": ["The learned potential PET-MAD, first guess at the structure, which DFT may not use (13 atoms): 14 s on 4 vCPUs (Intel Xeon).", "r²SCAN+rVV10 single point (13 atoms, 3×3×3 k-mesh, spin-polarised): 13 s on 4 vCPUs (Intel Xeon 6975P-C).", "r²SCAN+rVV10 relaxation, 2 runs (13 atoms): 8 s (5×5×5 k-mesh, 2 steps) and 15 s (4×4×4 k-mesh, 6 steps) on 4 vCPUs (AMD EPYC 9R45).", "r²SCAN+rVV10 single point with band energies, 2 runs (13 atoms, 4×4×4 k-mesh): 13 s (bands at 21 k-points) and 20 s (bands at 33 k-points) on 4 vCPUs.", "Together these used 5.5 vCPU-minutes."]}}